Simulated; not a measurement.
{"material": "amorphous Hf₆₇Zr₃₃ oxynitride with 14% N", "nominal_atomic_percent": {"Hf": 23.35, "N": 9.12, "O": 56.03, "Zr": 11.5}, "how_its_cells_were_made": "The learned potential PET-MAD-S 1.6 cooled 6 melts of about 100 atoms (starting temperature 4400 to 4500 K) at 97 to 880 K/ps, with its pressure corrected to DFT's, to 45% of their starting temperature, and then to 300 K in a few ps. VASP, in r²SCAN+rVV10 without spin, then relaxed each glass's atoms and volume at 0 K. Springs kept the hot anions from pairing. So fast a quench leaves more disorder than a real glass has, and the composition may really crystallise or unmix.", "cell": "Number 1 of 6. One cell's values scatter about the glass's.", "atoms_in_the_cell": {"Hf": 24, "N": 10, "O": 57, "Zr": 12}, "structure": {"method": "A learned potential's quench, last relaxed in r²SCAN+rVV10 by our DFT code.", "cubic_cell_side_angstrom": 10.932, "positions_angstrom": {"Hf": [[9.98, 5.58, 2.67], [7.78, 7.39, 1.02], [8.95, 10.33, 1.04], [8.84, 8.53, 3.93], [4.68, 10.89, 5.8], [5.75, 2.77, 8.01], [7.06, 4.73, 5.07], [1.42, 6.08, 5.1], [0.13, 8.57, 10.09], [4.1, 5.66, 7.22], [9.47, 6.46, 7.23], [6.57, 1.59, 0.05], [6.49, 7.83, 6.56], [3.51, 3.73, 9.97], [4.65, 7.49, 3.92], [0.43, 0.54, 3.12], [6.43, 9.75, 9.12], [1.47, 3.81, 2.09], [8.77, 2.59, 2.29], [9.21, 2.74, 8.15], [5.32, 6.38, 10.12], [5.96, 10.08, 2.81], [3.53, 1.49, 1.36], [3.75, 9.3, 0.56]], "N": [[10.35, 3.75, 1.6], [10.29, 9.59, 2.79], [5.43, 4.21, 6.35], [0.01, 2.68, 7.02], [4.98, 0.04, 1.27], [7.64, 9.14, 2.16], [1.49, 1.78, 1.84], [3.06, 10.59, 7.12], [4.89, 2.76, 0.45], [7.71, 6.13, 6.38]], "O": [[1.33, 0.94, 8.72], [3.55, 3.38, 2.75], [2.94, 4.79, 5.57], [10.06, 1.1, 1.52], [9.27, 1.72, 4.09], [7.66, 10.76, 10.33], [9.27, 8.42, 0.11], [7.58, 0.89, 1.75], [1.55, 4.22, 10.88], [9.5, 8.06, 5.85], [3.73, 2.52, 8.25], [2.97, 5.53, 8.99], [5.8, 9.76, 7.09], [4.81, 8.37, 2.09], [6.23, 0.45, 4.3], [2.59, 7.27, 3.86], [7.39, 2.62, 9.23], [5.49, 0.9, 9.2], [5.51, 5.63, 3.65], [0.38, 6.49, 9.98], [0.8, 1.72, 4.71], [10.23, 2.62, 9.91], [8.52, 10.23, 5.2], [2.05, 7.11, 6.69], [6.42, 5.84, 0.83], [7.31, 3.34, 1.14], [6.12, 3.21, 3.76], [9.39, 4.84, 8.64], [1.1, 5.97, 1.8], [4.44, 9.57, 4.35], [3.44, 1.67, 5.4], [6.66, 8.24, 4.55], [8.79, 4.27, 3.77], [10.85, 7.1, 3.88], [10.59, 10.49, 10.5], [1.95, 10.15, 3.11], [9.24, 5.91, 0.75], [4.49, 9.66, 9.68], [10.57, 8.34, 8.12], [10.64, 5.38, 6.08], [2.67, 2.01, 10.47], [5.43, 6.98, 8.18], [8.28, 3.2, 6.17], [0.71, 4.43, 3.91], [3.93, 5.17, 0.58], [1.61, 8.31, 0.76], [0.42, 10.39, 6.45], [4.66, 7.1, 5.9], [6.55, 8.04, 10.38], [5.27, 4.53, 9.08], [1.92, 9.09, 9.21], [8.38, 6.77, 2.97], [7.89, 8.68, 7.97], [6.0, 1.49, 6.5], [2.49, 10.8, 0.21], [3.78, 7.48, 10.64], [8.69, 0.78, 7.35]], "Zr": [[10.36, 3.28, 5.21], [2.17, 6.31, 0.02], [5.56, 4.24, 1.84], [7.74, 1.16, 5.45], [1.73, 9.0, 7.31], [1.52, 1.25, 6.63], [0.66, 1.3, 10.73], [1.11, 8.39, 2.74], [4.26, 3.36, 4.78], [9.41, 9.79, 6.99], [3.34, 0.39, 9.1], [10.35, 4.69, 10.52]]}}, "density": {"method": "The volume that VASP's r²SCAN+rVV10 gave after the learned potential's quench.", "known_error": "It was 4% from the measured density (root mean square) in 45 oxide glasses and dense films.", "g_per_cm3": 8.17}, "thermal_conductivity": {"method": "Calculated by the harmonic theory of Allen and Feldman, in r²SCAN+rVV10 without spin, by our plane-wave PAW DFT code. That relaxed the cell's atoms again at its volume, to 0.003 eV/Å, and found its force constants by perturbation theory, at 500 eV and Γ. They were interpolated to 4×4×4 wavevectors, with the long-ranged forces of the Born charges. A mode's diffusivity sums its couplings to the others by the heat flux, and we gave that sum's delta function a Gaussian's standard deviation of 1.1 meV, which is four spacings of the lower half of the modes. The modes have Bose–Einstein statistics, and the structure is frozen at every temperature. Anharmonicity, the long free paths of sound waves, any electrons' heat and a film's interfaces are left out.", "known_error": "It usually reads low, and it failed its check on films. For about 55 bulk oxide glasses at room temperature, it gave a median 0.8 of the measured value, and 0.65 to 1.1 for eight in ten. About a quarter of those were measured as diffusivities, which we multiplied by our own heat capacities. For 19 oxide and nitride films the median was 0.8 too, but that range was 0.5 to 1.6, and it predicted the changes between one laboratory's films no better than assuming none. In–Zn and In–Ga–Zn oxides read 0.45 to 0.75, and no oxide of Hf or Zr could be checked. Other temperatures are nearly unchecked, and the cold values can be much lower still, as Si₃N₄'s was at 100 K.", "at_300_k_w_per_m_k": 0.85, "along_x_y_and_z_at_300_k_w_per_m_k": [0.82, 0.94, 0.791], "by_temperature_w_per_m_k": {"100 K": 0.409, "150 K": 0.572, "200 K": 0.696, "250 K": 0.786, "300 K": 0.85, "400 K": 0.931, "500 K": 0.976, "600 K": 1.0}}, "dielectric_response": {"method": "Perturbation theory in r²SCAN+rVV10 by our DFT code, on a shifted 2×2×2 mesh, with the ions' part from the harmonic modes at Γ. One soft mode can dominate that part in a cell.", "known_error": "These weren't themselves checked against measurements. In 356 oxide cells both constants were a median 2% above those of a method in VASP, whose static constant erred by about 25% against measured oxides. That one was 1.6 to 1.8 times too high for five of nine films with much La or Zr, and only 0.4 to 0.6 of the four highest measured constants, those of Nb₂O₅, SrTa₂O₆, LaLuO₃ and a bismuth borate.", "electronic_dielectric_constant": 4.89, "static_dielectric_constant": 20.1, "mean_born_charges_e": {"Hf": 5.0, "N": -3.23, "O": -2.58, "Zr": 4.93}}, "notes_on_the_results": {"remarks": ["3 of the 6 melts showed Bragg peaks at first, and ended amorphous only when cooled again, faster."]}, "run_times": ["r²SCAN+rVV10 relaxation, perturbation theory with a field and Allen–Feldman sums in our DFT code (103 atoms): 896 s on 16 vCPUs (AMD EPYC)."]}